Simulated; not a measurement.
{"formula": "Zr3Rh5", "space_group": "Cmcm", "property": "optical response and colour of a metal", "method": {"name": "r²SCAN", "program": "dft", "known_error": "In our tests on 21 metals, its reflectance near 633 nm missed the measured one by 4 percentage points in the median, but by 19 to 28 in copper, TiN and AuAl₂, and in an earlier test by 38 in VN."}, "notes": ["The spectrum is that of independent particles, without local fields or spin–orbit coupling. The free electrons' damping isn't calculated, but taken as 0.1 eV. The transitions between bands are smeared by 0.1 eV, and their lifetimes, which would smooth peaks and dips, are left out.", "A reflectance is a flat surface's at normal incidence, and the colour is that of its mirror reflection in daylight. They and ε are means over polarisations. The film is free-standing and has that mean ε, and the sunlight is AM1.5G. The sphere is far smaller than the wavelength, and a value for a range is a mean over photon energy.", "The lowest plasmon is taken as the first energy at which ε₁ rises through zero with an ε₂ under 2, or under 5 if that zero is sharp. The strongest peak of energy loss can lie far higher. Over 8 eV ε₁ often grazes zero, so the plasmon can be many eV wide, and another zero could have counted. Its energy hasn't been tested against measurement."], "structure": {"cell": {"a": 8.719, "b": 7.006, "c": 8.618}, "sites": [["Zr", "4c", 0, 0.0647, 0.25], ["Zr", "8e", 0.2928, 0, 0], ["Rh", "4c", 0, 0.4882, 0.25], ["Rh", "8f", 0, 0.2113, 0.5263], ["Rh", "8g", 0.2354, 0.7587, 0.25]], "relaxed_in": "r²SCAN", "starting_structure": "a calculated one from the Materials Project"}, "values": {"unscreened_plasma_energy_of_free_electrons_eV": 2.78, "least_unscreened_plasma_energy_over_polarisations_eV": 2.69, "polarisation_of_plasmon_and_onset": "none, as they are those of the mean ε", "lowest_plasmon_eV": 10.9, "interband_onset_eV": null, "reflectance_percent": {"450 nm": 54, "550 nm": 52, "633 nm": 55, "650 nm": 55}, "permittivity_at_633_nm": {"ε1": 4.4, "ε2": 25}, "interband_ε2": {"0.5 eV": 69, "0.75 eV": 51, "1 eV": 38, "1.25 eV": 40, "1.5 eV": 33, "2 eV": 24, "3 eV": 22, "5 eV": 14}, "colour_CIELAB": {"L*": 78, "a*": 2, "b*": -1, "C*": 2}, "sunlight_absorbed_by_an_opaque_piece_percent": 42, "daylight_through_a_10_nm_film_percent": 19, "width_of_hyperbolic_range_eV": 0.0, "absorption_of_a_small_sphere_in_water_um2_per_um3": {"400 to 700 nm": 10, "700 to 1350 nm": 3.9}, "mean_interband_ε2_from_800_to_2500_nm": 44}, "ground_state": {"method": "r²SCAN", "program": "dft", "energy_above_hull_meV_per_atom": 0, "magnetic_order": "none"}, "notes_on_the_results": {"notes": ["The free electrons' plasma energy is 2.78 eV (2.9 along a, 2.7 along b and 2.7 along c). The mean ε₁ first rises through zero at 0.37 eV, but with an ε₂ of 92 that is too damped to count as a plasmon. The lowest zero that is sharp, or has little loss, is the plasmon at 10.90 eV.", "The mean ε₂ of the transitions between bands is already over 1 at 0.3 eV, the lowest energy that is looked at, so no onset is given. A clear window, in which it stays under 1 just above the plasmon, is looked for only where the plasmon lies under 5 eV.", "At 633 nm, depending on the polarisation, it reflects 53% along a, 56% along b and 56% along c, a contrast of 3 points.", "The absorption of a small sphere of it in water has no strong, clear peak between 0.5 and 5 eV, but rises to 38 μm² per μm³ by 5 eV. The sphere's plasmon needs ε₁ near −3.5 and a small ε₂.", "From 0.40 eV to 0.99 eV, ε₁ is negative for one polarisation and positive for another, and that is the widest of several such stretches. But to count as hyperbolic it has to be larger in size than ε₂ in both, and no such range is 0.05 eV wide. Within that stretch it comes nearest at 0.84 eV, where ε is 6.2 + 45i along a, 23 + 35i along b and −11 + 53i along c."]}, "run_times": {"this_property": ["r²SCAN single point with independent-particle optics (16 atoms, 216 k-points, 159 empty bands): 64 min on 4 vCPUs (AMD EPYC)."]}}